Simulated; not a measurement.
{"formula": "C24H40CoN2Si2", "space_group": "P-1", "property": "relaxed structure and formation energy", "method": {"name": "r²SCAN+rVV10", "program": "dft", "known_error": "On molecular and organic crystals with hydrogen in our tests, none with a Hubbard U, it put 14 formation energies 0.1 eV per atom below their measured enthalpies, and made volumes 5% too small, on average. Its competing phases and elements may have used any of our builds. Put on one zero, their energies agreed within 0.13 meV per atom in nine of ten, but about one magnetic run in fifty ended in another state."}, "notes": ["The hull is built from a list of measured and predicted phases of these elements, in the same method. Most of those were relaxed by a learned potential and then loosely by DFT, which in a few left the potential's cell as it was.", "In our tests the cohesive energies of 22 transition metals missed by 0.4 eV per atom on average, and a compound carries its elements' errors in proportion.", "The formation energy leaves out zero-point energy, which matters with so much hydrogen.", "The cohesive energy is relative to free atoms, and not to free molecules.", "An organic compound can lie far above the hull and still keep, since its bonds change only over high barriers.", "The groups are judged by their atoms' distances, and leave out bonds to metals.", "A label such as H1 counts that element's sites, in the structure's order.", "Our list of phases has no other structure of this formula, so none was compared.", "Without a U, the gap in r²SCAN+rVV10 of a compound with moments on an open d shell can be several times too narrow.", "r²SCAN+rVV10 can choose the wrong magnetic order, or give one to a crystal that really has none."], "caution": "Some of these results are doubtful; see the notes after them.", "values": {"formation_energy_eV_per_atom": -0.08, "energy_above_hull_meV_per_atom": 182, "cohesive_energy_eV_per_atom": 4.47, "band_gap_eV": 0.87, "gap_is_direct": false, "least_direct_gap_eV": 0.89, "density_g_per_cm3": 1.28, "volume_Å3_per_atom": 8.86, "magnetic_order": "ferromagnetic", "kind_of_order_is_decided_in_this_method": false, "net_moment_μB_per_formula_unit": 1.0, "covalent_groups_of_non_metals_per_formula_unit": {"C12H20NSi": 2}, "dimensions_of_bonding": 0, "is_polar": false, "nearest_neighbours_Å": {"H–C": 1.08, "C–C": 1.35, "N–C": 1.4, "Si–C": 1.86, "Co–C": 2.06}, "neighbours": {"N": "3 C (1 at 1.40, 1 at 1.45 and 1 at 1.46 Å)", "H1, H2, H3, H4, H5, H6, H7, H8, H9, H10, H11, H12, H13, H14, H15, H16, H17, H18, H19 and H20": "1 C at 1.08 to 1.10 Å", "Co": "10 C at 2.06 to 2.15 Å", "Si": "4 C (1 at 1.86, 2 at 1.87 and 1 at 1.88 Å) [SiC₄ tetrahedron, angles 106 to 113°]", "C1, C2 and C7": "1 H at 1.08 Å, 2 C at 1.42 to 1.44 Å (C–C–C 109 to 110°) and 1 Co at 2.06 to 2.07 Å", "C3, C5 and C11": "3 H at 1.09 to 1.10 Å and 1 Si at 1.87 to 1.88 Å", "C4": "2 C at 1.42 and 1.44 Å (105° apart), 1 Si at 1.86 Å and 1 Co at 2.12 Å", "C6": "3 C (1 at 1.42, 1 at 1.43 and 1 at 1.47 Å) and 1 Co at 2.15 Å", "C8 and C10": "3 H at 1.09 to 1.10 Å and 1 N at 1.45 to 1.46 Å", "C9": "2 C at 1.35 and 1.47 Å and 1 N at 1.40 Å", "C12": "2 H at 1.08 Å (118° apart) and 1 C at 1.35 Å"}, "shortest_distances_of_other_pairs_Å": {"Co–Si": 3.65}, "lowest_mixture_of_other_formulas": [{"formula": "CH4", "space_group": "I-43m", "share_of_atoms": 0.725, "formation_energy_eV_per_atom": -0.258, "structure_is_from": "the Materials Project"}, {"formula": "C", "share_of_atoms": 0.203}, {"formula": "Si3N4", "space_group": "P6_3/m", "share_of_atoms": 0.051, "formation_energy_eV_per_atom": -1.343, "structure_is_from": "the Materials Project"}, {"formula": "Co5Si3", "space_group": "Pbam", "share_of_atoms": 0.019, "formation_energy_eV_per_atom": -0.373, "structure_is_by_analogy": true}, {"formula": "Co", "share_of_atoms": 0.002}], "energy_above_that_mixture_meV_per_atom": 182}, "structure": {"cell": {"a": 7.61, "b": 9.224, "c": 10.204, "alpha": 105.52, "beta": 109.3, "gamma": 103.06}, "sites": [["N", "2i", 0.2399, 0.14, 0.475], ["H", "2i", 0.0207, 0.7632, 0.6408], ["H", "2i", 0.0665, 0.6197, 0.3343], ["H", "2i", 0.0935, 0.5881, 0.1644], ["H", "2i", 0.1232, 0.0725, 0.7863], ["H", "2i", 0.1429, 0.9738, 0.5641], ["H", "2i", 0.1719, 0.6493, 0.6087], ["H", "2i", 0.2114, 0.3144, 0.0412], ["H", "2i", 0.2176, 0.5107, 0.2947], ["H", "2i", 0.2031, 0.895, 0.4133], ["H", "2i", 0.2414, 0.2629, 0.6778], ["H", "2i", 0.281, 0.8466, 0.7403], ["H", "2i", 0.2871, 0.3831, 0.5743], ["H", "2i", 0.3692, 0.5873, 0.0277], ["H", "2i", 0.3934, 1.0028, 0.1148], ["H", "2i", 0.3958, 0.0174, 0.5921], ["H", "2i", 0.408, 0.5482, 0.8623], ["H", "2i", 0.4337, 0.2904, 0.2645], ["H", "2i", 0.4773, 0.3202, 0.6726], ["H", "2i", 0.497, 0.7468, -0.0077], ["H", "2i", 0.5113, 0.3839, 0.4687], ["Co", "1a", 0, 0, 0], ["Si", "2i", 0.1339, 0.6593, 0.8424], ["C", "2i", 0.0234, 0.09, 0.8388], ["C", "2i", 0.07, 0.2183, 0.9751], ["C", "2i", 0.0803, 0.533, 0.2447], ["C", "2i", 0.0984, 0.8019, 0.9912], ["C", "2i", 0.153, 0.7368, 0.6946], ["C", "2i", 0.1778, 0.0099, 0.2177], ["C", "2i", 0.2462, 0.9497, 0.1068], ["C", "2i", 0.2459, 0.9992, 0.5132], ["C", "2i", 0.2886, 0.1515, 0.3565], ["C", "2i", 0.3165, 0.2843, 0.6065], ["C", "2i", 0.3737, 0.6324, 0.9398], ["C", "2i", 0.4184, 0.2838, 0.3645]], "relaxed_in": "r²SCAN+rVV10", "before_relaxation": {"source": "a measured one from the Crystallography Open Database", "space_group": "P-1", "cell": {"a": 7.891, "b": 9.363, "c": 10.44, "alpha": 105.53, "beta": 111.1, "gamma": 102.66}, "sites": [["N", "2i", 0.2339, 0.1351, 0.4715], ["H", "2i", 0.0492, 0.7724, 0.6651], ["H", "2i", 0.0571, 0.5945, 0.323], ["H", "2i", 0.0832, 0.5697, 0.176], ["H", "2i", 0.11, 0.0796, 0.8024], ["H", "2i", 0.1618, 0.9766, 0.5569], ["H", "2i", 0.1859, 0.6767, 0.6434], ["H", "2i", 0.188, 0.3013, 0.0376], ["H", "2i", 0.193, 0.5022, 0.2919], ["H", "2i", 0.1998, 0.9049, 0.4185], ["H", "2i", 0.2552, 0.2621, 0.6675], ["H", "2i", 0.2759, 0.8492, 0.7677], ["H", "2i", 0.2893, 0.3649, 0.5748], ["H", "2i", 0.3479, 0.5837, 0.0173], ["H", "2i", 0.3634, 0.9958, 0.1206], ["H", "2i", 0.3768, 0.0153, 0.575], ["H", "2i", 0.3908, 0.565, 0.8779], ["H", "2i", 0.4332, 0.2764, 0.2865], ["H", "2i", 0.4537, 0.3045, 0.6562], ["H", "2i", 0.4695, 0.7341, 0.0053], ["H", "2i", 0.4721, 0.3656, 0.4568], ["Co", "1a", 0, 0, 0], ["Si", "2i", 0.1347, 0.6663, 0.8507], ["C", "2i", 0.0238, 0.0931, 0.8436], ["C", "2i", 0.0682, 0.2181, 0.9774], ["C", "2i", 0.0746, 0.5225, 0.2467], ["C", "2i", 0.0963, 0.8029, 0.9947], ["C", "2i", 0.165, 0.7513, 0.7156], ["C", "2i", 0.1712, 0.0069, 0.2168], ["C", "2i", 0.2406, 0.9474, 0.113], ["C", "2i", 0.2439, 0.9963, 0.5086], ["C", "2i", 0.2814, 0.1477, 0.3569], ["C", "2i", 0.3147, 0.2786, 0.6034], ["C", "2i", 0.3632, 0.6333, 0.9497], ["C", "2i", 0.4079, 0.2758, 0.3678]]}}, "measured": ["Measured at 213 K: a = 7.891 Å, b = 9.363 Å, c = 10.440 Å, α = 105.53°, β = 111.10° and γ = 102.66° (Duan et al., Acta Crystallographica C, 2012; COD 2018506). The relaxed volume is 5.9% smaller. In the measured cell, the relaxed fractional coordinates put every atom but H within 0.20 Å of its measured place, and every H within 0.35 Å. A measured place of H is often rough, above all where it was found with X-rays, which hardly see H and put it too near the atom that it is bonded to."], "notes_on_the_results": {"notes": ["DFT reaches this structure both by itself and after a learned potential has taken the relaxation's first steps. No distortion of lower symmetry was looked for, except any that an order of spins or orbitals brings, so the crystal may be unstable against one.", "Its volume ends 6% smaller than in the measured structure from which it began. The calculation leaves out thermal and zero-point expansion.", "The strongest bonds, judged by their lengths, form separate CoSi₂C₂₄N₂H₄₀ groups, and the shortest contact between those is H–H at 2.13 Å. Between atoms other than H it is C–C at 3.50 Å.", "The formation energy is relative to N₂ molecules, H₂ molecules, ferromagnetic fcc Co (lower in r²SCAN+rVV10 than its usual form), diamond Si and graphite.", "The magnetic order is undecided, since the lowest states are too close to rank with confidence. The spins lie 7.6 Å or more apart and hardly couple, so they would be paramagnetic at all but the lowest temperatures.", "The band gap is indirect, from the zone-boundary point k = (0, 0, 0.5) to the zone-boundary point k = (0.5, −0.5, 0). Both edges of the gap belong to the majority spin. The least direct gap within one spin lies at the zone-boundary point k = (0.5, 0, 0). Here k is in the reciprocal axes of the conventional cell."]}, "run_times": {"relaxation_and_ground_state": ["The learned potential PET-OMat, first guess at the structure, which DFT may not use (69 atoms): 37 s on 4 vCPUs (AMD EPYC).", "r²SCAN+rVV10 single point, 31 runs: from 11 s (69 atoms, 36 k-points, light settings) to 67 s (69 atoms, 96 k-points, spin-polarised) on 16 vCPUs, summing to 13 min.", "r²SCAN+rVV10 relaxation, 9 runs (spin-polarised): from 28 s (69 atoms, 36 k-points, 2 steps) to 2.4 min (69 atoms, 36 k-points, 15 steps) on 16 vCPUs (AMD EPYC), summing to 11 min.", "r²SCAN+rVV10 single point with band energies, 2 runs (69 atoms, 96 k-points, spin-polarised): 78 s (bands at 81 k-points) and 2.2 min (bands at 150 k-points) on 16 vCPUs (AMD EPYC).", "Together these used 7.5 vCPU-hours."]}}